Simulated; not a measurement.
{"material": "amorphous SiO₂/largely crystalline HfO₂ with an oxide layer of 75% Mg and 25% Y", "family": "dipole layers between amorphous silica and largely crystalline hafnia", "design": {"dopant": "Mg", "codopant": "Y", "share": 25}, "added_cations_1e14_per_cm2": {"Mg": 5.44, "Y": 1.81}, "method": "Learned potentials made this structure. NEP89 quenched the two films, and PET-MAD relaxed them, and then, with every mass set to 25 u, melted the middle of the stack at 5000 K, held it at 3200 K for 4.5 ps, cooled it to 1400 K in 9 ps and then to 100 K, and relaxed it. r²SCAN at 500 eV (PAW, Γ point, dipole correction) then relaxed it for up to 12 steps, towards 0.12 eV/Å. Atoms tagged 0 stayed where the potentials put them, and those tagged 2 moved as one body. The undoped stacks' and crystalline oxides' values were calculated beforehand in the DFT code, with the same PAW files. A threshold shift is the vacuum step of a blank, which is the same stack with a layer of HfO₂, less this stack's.", "check_against_measurements": "This method missed its check: for six elements, differences between mean shifts were 0.32 V off, where 0.25 was allowed and predicting no change gives 0.44. That supports a large change's direction, and not its size. The other quantities are unchecked. Measured with Y alone, in other stacks: −0.14 V for 0.1 nm of its oxide, and −0.22 V for 0.7 nm (Zheng et al., IEEE Transactions on Electron Devices, 2022).", "limits": "There is no silicon channel, gate metal or fixed charge, and the layer was put at the interface by hand. The potentials have no explicit long-range electrostatics. PET-MAD's energies favour large dipoles more than r²SCAN's do, so it probably exaggerates differences between layers. The slab's free faces can set its gap. The melt's height is fixed by an assumed volume for each oxide, which the added thickness mostly repeats.", "note": "This is one small glass. Its step scatters from glass to glass by 0.6 to 1.2 V, depending on the layer, so only the mean of many is a prediction. A state's shares are as the DFT code divides it among the atoms, and another division would give other shares.", "zero_of_the_shifts": "The blank only adds HfO₂ to HfO₂, which should shift nothing, yet its vacuum step lies 0.26 ± 0.05 V from that of the stack with no layer, for an unknown cause. So the zero of these shifts is unsure by about that much, and those from the blank were mostly more negative than the measured ones.", "threshold_shift_of_all_cells_V": {"mean": -0.3, "standard_error": 0.068, "cells": 128, "mean_from_the_stack_with_no_layer": -0.035}, "r2SCAN": {"vacuum_step_hafnia_less_silica_eV": -2.151, "slab_gap_eV": 3.555, "highest_filled_state_shares": {"O": 0.95, "Si": 0.04, "Hf": 0.0, "Mg": 0.01, "Y": 0.0}, "lowest_empty_state_shares": {"O": 0.45, "Si": 0.0, "Hf": 0.54, "Mg": 0.01, "Y": 0.0}, "threshold_shift_V": 1.006, "largest_force_left_eV_per_angstrom": 0.09, "dopants": {"Mg": {"effective_coordination_number": 3.89, "oxygen_bond_angstrom": 1.97, "share_of_its_oxygens_on_Si": 0.67, "share_of_its_oxygens_on_Hf": 0.48}, "Y": {"effective_coordination_number": 5.5, "oxygen_bond_angstrom": 2.283, "share_of_its_oxygens_on_Si": 0.58, "share_of_its_oxygens_on_Hf": 0.67}}, "Si_O_Si_bridges": 40, "oxygens_on_one_Si": 16, "O_O_bonds": 0}, "structure_from_the_learned_potentials": {"cell_angstrom": [10.5, 10.5, 28.0], "elements": "O O O O O O O O O Si O O Si Si O Si Si Si O O O O O O O Si O O O O O Si O O O O O O O O O O Si Si Si O Si O O O Si O O O Si Si O O Si Si Si O Si O Si Si O O Si O Si Si O Hf O O Hf Hf Hf O O Hf Hf O O O O Hf O O O O Hf Hf Hf Hf Hf O O O O Hf Hf O O O Hf O Hf O O O Hf Hf O O Hf O O Hf O Hf O O O Hf Hf O O O O O O Hf O O O O O O O O O O O Mg O O Mg Mg Mg O O O Mg Y O O O Mg Y", "tags": "01101110110101000101001000100111001000011100110111111101000100000100111121112212122111121122111111222112222212221121222222121221111122122212111111111111111111111", "positions_angstrom": [[2.528, 2.356, 7.55], [2.343, 8.27, 10.795], [1.524, 2.25, 9.839], [9.384, 2.866, 5.277], [2.03, 6.032, 13.505], [3.296, 6.848, 15.518], [2.714, 9.783, 14.457], [5.701, 1.542, 7.935], [4.256, 2.103, 10.164], [2.366, 8.723, 9.233], [9.777, 0.232, 5.547], [8.295, 4.604, 11.945], [1.121, 2.605, 8.324], [1.052, 9.509, 14.552], [4.651, 5.591, 5.007], [5.046, 5.304, 8.162], [5.757, 1.38, 6.322], [10.221, 9.962, 9.391], [10.267, 6.33, 7.363], [0.82, 9.213, 12.98], [6.161, 8.542, 7.665], [0.676, 4.146, 8.167], [7.999, 7.155, 11.195], [8.3, 8.687, 5.995], [2.06, 7.514, 8.148], [2.782, 2.344, 5.931], [6.667, 8.592, 12.847], [6.246, 7.569, 5.222], [6.214, 5.723, 7.13], [9.94, 8.753, 10.347], [1.35, 9.997, 9.041], [8.844, 3.364, 12.872], [2.756, 3.814, 5.244], [6.211, 10.37, 5.848], [6.958, 1.925, 10.123], [10.495, 1.789, 7.483], [9.468, 9.701, 8.001], [2.093, 6.323, 5.838], [4.251, 1.66, 5.709], [3.897, 9.145, 8.858], [2.463, 3.32, 11.945], [5.979, 8.553, 10.299], [6.706, 8.83, 6.168], [8.045, 3.649, 5.864], [5.95, 7.616, 13.872], [7.759, 10.098, 11.222], [3.29, 5.213, 5.826], [10.421, 6.105, 11.675], [2.627, 0.821, 11.836], [4.809, 6.633, 9.049], [2.795, 2.134, 10.878], [5.572, 4.014, 9.018], [9.56, 0.884, 9.94], [5.77, 2.454, 15.139], [1.117, 7.121, 6.877], [8.197, 1.091, 10.805], [1.428, 1.684, 5.283], [7.371, 4.934, 5.035], [9.78, 4.975, 8.129], [3.57, 6.101, 14.026], [6.162, 5.963, 5.524], [6.855, 2.518, 5.887], [9.676, 9.382, 6.431], [8.59, 4.231, 7.304], [10.389, 1.69, 5.851], [5.22, 8.211, 8.931], [3.717, 4.89, 7.356], [0.492, 8.458, 6.185], [8.942, 5.836, 11.077], [9.116, 5.316, 9.553], [5.616, 2.401, 9.31], [7.219, 8.586, 11.316], [3.552, 9.163, 22.993], [4.038, 2.499, 16.137], [8.104, 8.103, 17.21], [8.666, 0.617, 16.969], [1.803, 2.762, 22.562], [1.803, 8.012, 22.56], [10.47, 4.362, 17.547], [7.055, 6.722, 22.929], [7.083, 0.237, 19.347], [3.552, 5.348, 21.462], [5.303, 8.011, 22.561], [10.446, 0.195, 19.013], [10.444, 3.49, 13.145], [3.294, 0.169, 19.391], [1.389, 5.42, 16.715], [0.056, 0.098, 21.461], [10.273, 8.23, 18.835], [2.298, 2.381, 15.334], [0.051, 3.913, 22.986], [5.302, 9.478, 21.173], [0.182, 1.16, 16.917], [7.165, 6.595, 16.262], [5.64, 7.6, 19.134], [8.901, 6.764, 18.862], [5.226, 0.792, 18.667], [6.847, 4.506, 16.502], [0.054, 6.724, 22.929], [3.554, 1.473, 22.935], [1.804, 4.227, 21.171], [7.553, 2.54, 16.184], [1.592, 9.277, 18.809], [8.805, 9.482, 21.169], [1.805, 1.5, 20.981], [8.806, 6.753, 20.974], [8.803, 2.76, 22.555], [0.054, 9.165, 22.986], [8.586, 9.743, 18.487], [7.05, 3.911, 22.982], [5.3, 1.499, 20.975], [7.054, 1.472, 22.926], [5.603, 4.278, 18.281], [3.182, 5.998, 17.428], [5.303, 6.75, 20.977], [4.464, 7.275, 13.261], [5.301, 2.761, 22.556], [8.802, 4.23, 21.167], [8.808, 1.502, 20.973], [0.052, 5.347, 21.46], [1.806, 6.749, 20.977], [7.053, 0.095, 21.46], [9.568, 2.944, 16.403], [3.553, 3.914, 22.988], [1.763, 10.341, 17.188], [7.052, 5.347, 21.46], [3.553, 0.096, 21.466], [1.013, 2.678, 18.043], [5.864, 8.257, 15.36], [4.221, 4.422, 16.752], [2.855, 7.91, 18.032], [5.462, 6.545, 17.42], [1.806, 9.476, 21.169], [8.804, 8.014, 22.557], [7.434, 8.173, 19.503], [3.553, 6.722, 22.932], [0.053, 1.472, 22.932], [5.3, 4.228, 21.166], [6.994, 5.524, 19.276], [7.054, 9.163, 22.986], [7.958, 3.383, 14.225], [6.542, 2.453, 17.953], [3.927, 5.412, 19.224], [0.327, 0.466, 14.939], [8.608, 1.939, 12.127], [2.397, 2.071, 19.214], [6.834, 6.263, 14.255], [9.003, 5.751, 17.048], [2.745, 9.452, 12.349], [6.17, 4.285, 14.29], [0.542, 7.93, 11.573], [4.588, 0.668, 16.734], [4.341, 4.73, 14.035], [10.325, 5.302, 19.295], [1.208, 4.772, 12.268], [1.446, 1.865, 13.487], [5.182, 9.247, 18.217], [4.111, 2.612, 18.442], [0.584, 8.341, 15.521], [1.191, 6.628, 15.174], [3.927, 9.13, 16.253]]}, "structure_after_r2SCAN": {"cell_angstrom": [10.5, 10.5, 28.0], "elements": "O O O O O O O O O Si O O Si Si O Si Si Si O O O O O O O Si O O O O O Si O O O O O O O O O O Si Si Si O Si O O O Si O O O Si Si O O Si Si Si O Si O Si Si O O Si O Si Si O Hf O O Hf Hf Hf O O Hf Hf O O O O Hf O O O O Hf Hf Hf Hf Hf O O O O Hf Hf O O O Hf O Hf O O O Hf Hf O O Hf O O Hf O Hf O O O Hf Hf O O O O O O Hf O O O O O O O O O O O Mg O O Mg Mg Mg O O O Mg Y O O O Mg Y", "tags": "01101110110101000101001000100111001000011100110111111101000100000100111121112212122111121122111111222112222212221121222222121221111122122212111111111111111111111", "positions_angstrom": [[2.528, 2.356, 7.55], [2.336, 8.253, 10.805], [1.526, 2.244, 9.841], [9.384, 2.866, 5.277], [2.105, 5.998, 13.525], [3.368, 6.789, 15.552], [2.769, 9.71, 14.47], [5.701, 1.542, 7.935], [4.268, 2.089, 10.163], [2.372, 8.707, 9.242], [9.777, 0.232, 5.547], [8.333, 4.601, 11.98], [1.121, 2.605, 8.324], [1.107, 9.473, 14.569], [4.651, 5.591, 5.007], [5.046, 5.304, 8.162], [5.757, 1.38, 6.322], [10.214, 9.957, 9.394], [10.267, 6.33, 7.363], [0.841, 9.238, 12.991], [6.161, 8.542, 7.665], [0.676, 4.146, 8.167], [8.024, 7.134, 11.197], [8.3, 8.687, 5.995], [2.06, 7.514, 8.148], [2.782, 2.344, 5.931], [6.738, 8.548, 12.87], [6.246, 7.569, 5.222], [6.214, 5.723, 7.13], [9.911, 8.763, 10.366], [1.345, 9.976, 9.058], [8.898, 3.353, 12.882], [2.756, 3.814, 5.244], [6.211, 10.37, 5.848], [6.962, 1.941, 10.136], [10.495, 1.789, 7.483], [9.468, 9.701, 8.001], [2.093, 6.323, 5.838], [4.251, 1.66, 5.709], [3.907, 9.134, 8.892], [2.493, 3.305, 11.943], [6.012, 8.536, 10.309], [6.706, 8.83, 6.168], [8.045, 3.649, 5.864], [6.027, 7.573, 13.898], [7.742, 10.116, 11.254], [3.29, 5.213, 5.826], [10.452, 6.107, 11.689], [2.642, 0.809, 11.833], [4.814, 6.63, 9.056], [2.807, 2.122, 10.87], [5.568, 4.014, 9.022], [9.55, 0.88, 9.932], [5.84, 2.42, 15.161], [1.117, 7.121, 6.877], [8.198, 1.096, 10.808], [1.428, 1.684, 5.283], [7.371, 4.934, 5.035], [9.78, 4.975, 8.129], [3.643, 6.058, 14.051], [6.162, 5.963, 5.524], [6.855, 2.518, 5.887], [9.676, 9.382, 6.431], [8.59, 4.231, 7.304], [10.389, 1.69, 5.851], [5.238, 8.207, 8.942], [3.717, 4.89, 7.356], [0.492, 8.458, 6.185], [8.976, 5.824, 11.09], [9.143, 5.29, 9.572], [5.623, 2.402, 9.307], [7.257, 8.578, 11.322], [3.624, 9.113, 23.034], [4.11, 2.457, 16.151], [8.153, 8.019, 17.287], [8.74, 0.518, 17.033], [1.875, 2.713, 22.604], [1.876, 7.962, 22.601], [10.545, 4.3, 17.589], [7.127, 6.672, 22.97], [7.149, 0.183, 19.389], [3.624, 5.298, 21.503], [5.375, 7.961, 22.602], [10.523, 0.131, 19.099], [10.496, 3.488, 13.152], [3.363, 0.104, 19.429], [1.46, 5.357, 16.755], [0.129, 0.048, 21.503], [10.341, 8.164, 18.888], [2.404, 2.342, 15.291], [0.123, 3.863, 23.027], [5.374, 9.428, 21.214], [0.23, 1.087, 16.964], [7.233, 6.529, 16.29], [5.707, 7.553, 19.168], [8.967, 6.698, 18.9], [5.296, 0.73, 18.677], [6.916, 4.455, 16.54], [0.126, 6.674, 22.97], [3.627, 1.423, 22.976], [1.876, 4.177, 21.212], [7.609, 2.506, 16.203], [1.66, 9.212, 18.857], [8.878, 9.432, 21.21], [1.878, 1.45, 21.022], [8.879, 6.703, 21.016], [8.875, 2.711, 22.597], [0.126, 9.115, 23.028], [8.656, 9.679, 18.561], [7.122, 3.862, 23.023], [5.372, 1.449, 21.016], [7.126, 1.422, 22.967], [5.669, 4.22, 18.323], [3.254, 5.944, 17.459], [5.375, 6.7, 21.018], [4.544, 7.22, 13.288], [5.374, 2.712, 22.597], [8.875, 4.18, 21.209], [8.881, 1.452, 21.014], [0.125, 5.297, 21.502], [1.878, 6.699, 21.018], [7.126, 0.045, 21.501], [9.62, 2.878, 16.465], [3.625, 3.864, 23.03], [1.812, 10.27, 17.235], [7.124, 5.297, 21.502], [3.625, 0.046, 21.507], [1.093, 2.611, 18.062], [5.923, 8.201, 15.389], [4.289, 4.364, 16.798], [2.929, 7.857, 18.075], [5.538, 6.486, 17.463], [1.878, 9.426, 21.21], [8.877, 7.964, 22.598], [7.496, 8.111, 19.57], [3.625, 6.672, 22.974], [0.126, 1.422, 22.974], [5.373, 4.178, 21.207], [7.068, 5.46, 19.322], [7.126, 9.113, 23.027], [8.037, 3.348, 14.254], [6.605, 2.394, 17.978], [3.999, 5.36, 19.265], [0.408, 0.432, 14.992], [8.644, 1.942, 12.125], [2.466, 1.997, 19.239], [6.909, 6.215, 14.283], [9.077, 5.68, 17.084], [2.767, 9.44, 12.342], [6.239, 4.231, 14.264], [0.533, 7.95, 11.588], [4.641, 0.617, 16.753], [4.408, 4.684, 14.074], [10.394, 5.231, 19.339], [1.263, 4.776, 12.255], [1.468, 1.836, 13.477], [5.262, 9.194, 18.241], [4.18, 2.549, 18.486], [0.644, 8.286, 15.519], [1.266, 6.569, 15.205], [3.976, 9.085, 16.275]]}, "run_times": ["melt and quench of 2 cells with the learned potential PET-MAD, 64 runs (161 atoms): 2,203 to 5,291 s each on 4 vCPUs (AMD EPYC, Intel Xeon).", "r²SCAN relaxation, 128 runs (161 atoms): 107 to 1,640 s each on 16 vCPUs (AMD EPYC, Intel Xeon).", "HSE06 single point, 4 runs (161 atoms): 355 to 599 s each on 16 vCPUs (AMD EPYC)."]}